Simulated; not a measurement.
{"formula": "CoPt2Zn", "space_group": "P4/mmm", "property": "magnetic moments under pressure", "method": {"name": "r²SCAN, from cells of slightly less and more volume with the shape and atoms relaxed, at 0 K", "program": "dft", "known_error": "In our tests of r²SCAN on three strongly magnetic metals, the net moment's fall with pressure was within 12% of the measured one in two of them, but three times too small in YFe₂, and in 29 crystals whose d ln m/d ln V was 1 or more, another meta-GGA found no magnetic order in half, and typically differed by a factor of two in the rest."}, "notes": ["The values leave out spin–orbit coupling.", "The remaining notes are on the crystal's structure and ground state.", "r²SCAN puts the magnetic metals Cr, Fe and Co too low in energy beside many of their compounds, so one that has been made can seem unstable, most of all where that element is among its competing phases.", "r²SCAN can give a metal moments that are too large, or that the real one lacks, and can choose the wrong order."], "caution": "Some of these results are doubtful; see the notes after them.", "structure": {"cell": {"a": 2.77, "c": 7.187}, "sites": [["Co", "1a", 0, 0, 0], ["Pt", "2h", 0.5, 0.5, 0.2474], ["Zn", "1b", 0, 0, 0.5]], "relaxed_in": "r²SCAN", "starting_structure": "a calculated one from the Alexandria database"}, "values": {"log_moment_slope_with_log_volume": 0.26, "hydrostatic_bulk_modulus_GPa": 209}, "ground_state": {"method": "r²SCAN", "program": "dft", "energy_above_hull_meV_per_atom": 14, "magnetic_order": "ferromagnetic"}, "notes_on_the_results": {"notes": ["Those differ slightly, which adds to the error of any difference between the runs, and can by itself fail a check.", "With 2% less and more volume (steps of 0.02 in ln V), and the shape and atoms relaxed, in the same magnetic order, the pressure changes by +4.40 and −3.96 GPa, which is a bulk modulus of 209 GPa. Each 1% of volume changes a by 0.30% and c by 0.39%.", "The integral of the spin density's size, which is 0.72 μB per atom, changes by −0.55% when squeezed and by +0.50% when stretched, so d ln m/d ln V is 0.26. The net moment changes by −0.008 and +0.006 μB per formula unit."]}, "run_times": {"this_property": ["r²SCAN relaxation in a fixed cell, 5 runs (4 atoms, 3,888 k-points, spin-polarised): from 24 s (1 step) to 65 s (2 steps) on 16 vCPUs, summing to 3.4 min.", "r²SCAN relaxation in a fixed cell, 2 runs (4 atoms, 3,888 k-points, spin-polarised, 1 step): 11 to 14 s each on 16 vCPUs (Intel Xeon).", "Together these used 61 vCPU-minutes."]}}